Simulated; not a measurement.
{"formula": "Rb5UO5", "space_group": "C2/m", "property": "Bader charges", "method": {"name": "r²SCAN+U (U = 1 eV on uranium), with Bader's analysis of the density", "program": "our DFT code", "known_error": "In our tests on over 100 crystals, our DFT code's and VASP's mean charges of an element differed by 0.01 e in the median, and by about 0.3 e at most, in perchlorates, where our DFT code's match a calculation with all the electrons."}, "notes": ["Sites are numbered by element in the order of the structure's list, and are given only where an element's atoms differ by 0.05 e or more.", "A Bader charge is not an oxidation state: in a salt it's usually smaller, and in an alloy it also counts how the atoms share the space.", "Our own script averages the atoms' charges, and gives any maximum of the density on a bond between two like atoms of a non-metal or metalloid to those atoms.", "Electrons between the atoms, as in an electride, count as an atom's unless the density has a maximum there.", "The values leave out spin–orbit coupling."], "caution": "The crystal's structure or ground state is in some doubt; see the notes after the results.", "values": {"mean_charges_e": {"Rb": 0.67, "U": 2.92, "O": -1.26}, "charges_of_unlike_sites_e": {"Rb1": 0.54, "Rb2": 0.8, "Rb3": 0.6}, "mean_basin_volumes_Å3": {"Rb": 40.7, "U": 14.1, "O": 17.9}}, "structure": {"cell": {"a": 14.608, "b": 4.456, "c": 9.734, "beta": 102.95}, "sites": [["Rb", "2a", 0, 0, 0], ["Rb", "4i", 0.3447, 0, 0.6354], ["Rb", "4i", 0.365, 0, 0.2465], ["U", "2c", 0, 0, 0.5], ["O", "2d", 0, 0.5, 0.5], ["O", "4i", 0.007, 0, 0.291], ["O", "4i", 0.1425, 0, 0.5598]], "relaxed_in": "r²SCAN+U (U = 1 eV on uranium)", "starting_structure": "a calculated one from the Alexandria database"}, "ground_state": {"method": "r²SCAN+U", "program": "our DFT code", "energy_above_hull_meV_per_atom": 21, "magnetic_order": "none"}, "notes_on_the_results": {"notes": ["The remaining notes are on the crystal's structure and ground state.", "The ground state's Fermi level lies about 0.9 eV above a gap of about 1.0 eV, with 1 electron between them for every 11 atoms.", "The crystal comes out as a metal with its U, which suits insulators: a U favours moments, and an order of charges or orbitals that would open a gap can be missed."]}, "run_times": {"this_property": ["Our DFT code, r²SCAN+U single point with Bader charges (11 atoms, 375 k-points): 16 s on 16 vCPUs (AMD EPYC)."]}}